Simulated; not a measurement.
{"series": "Hyperfine couplings: single H atoms in oxygen vacancies in amorphous In–Ga–Zn oxides in which Zn is 1/6 of the cations", "what_changes": "how much of the rest is Ga, in place of In, and the rate of cooling where the members' names differ in it", "about": "These values are gathered from the members' own records, and the series may have further members that aren't given here. A pair of members is compared in the methods that have both. The methods disagree on it if two put it in opposite orders, each by more than any stated margin, and it's otherwise too close to tell if one is within that margin. Signs are counted likewise. A percentage is null where the mean size is within the margin. Agreement between methods doesn't show that they're right.", "quantities": [{"quantity": "the mean over a film of the standard deviation of the whole ESR pattern at charge 0 (with one electron trapped on metals), in mT", "methods_and_checks": ["Plane-wave PAW DFT in VASP 6.6.1, with the potentials In_d, Ga_d_GW, Zn, O and H, at 450 eV, in a periodic amorphous cell of about 72 metal atoms, made self-consistent at the one k-point (¼, ¼, ¼). Each run begins with a rough one in PBEsol, which in a charged cell gives a BRMIX warning, as it starts from neutral atoms. Every run is a single point at a structure that r²SCAN relaxed in our DFT code, in a cell that a learned potential had quenched. A defect's structure is a minimum from a search about one site. It needn't be the lowest there, nor its charge the stable one. The cell has one defect for about 100 O, and a uniform background cancels any charge. Its O are matched to the perfect film's by the least movement, which also names any vacant site, and a distance from the defect is from the nearest of that site and its H. r²SCAN and LAK are meta-GGAs, and HSE06 is a screened hybrid. A hyperfine coupling, as ESR or ENDOR sees it, is between the cell's one unpaired electron and a nucleus, with the atoms at rest, scalar relativity and no spin–orbit coupling. It has an isotropic (Fermi contact) part and a dipolar one, and its principal values include both. The core's polarisation is included for O, and left out for the metals. The nuclear g-factors are 5.586 for ¹H, −0.758 for ¹⁷O, 1.231 for ¹¹⁵In, 1.344 for ⁶⁹Ga and 0.350 for ⁶⁷Zn, from PySCF's table. An atom's spin is that within its own sphere, so the atoms' spins add up to less than one, and H's small sphere holds only about 37% of a neutral H atom's. The spread is the share of the atoms over which the spin lies, by the participation ratio of their spins' sizes. The pattern's standard deviation is that in field of all the ESR lines together, resolved splittings included, from the couplings of all the cell's In, Ga and H, taken as those isotopes, over all directions, at a g of 2 and in a much greater field. It isn't one line's width, and where one nucleus gives most of it, ESR may see separate lines. In, Ga and Zn count as bonded to O within 2.65, 2.35 and 2.5 Å, and to H within 2.45, 2.2 and 2.25, and H to O within 1.3. Such a form is almost never the stable one, and many sites have none. Of about 2,100, 99% lay over the mean of the two neighbouring charges in HSE06, and a neutral H atom by 1.7 to 3.2 eV. In eight small radicals in r²SCAN, each element's largest principal values were on average within 3% of those of PySCF with all electrons. In another, whose spin lies in a p orbital of O, r²SCAN's isotropic part there was 50% too large, and HSE06's 4%. At a Zn with spin in its d shell, the core's term that is left out can exceed the isotropic coupling. In six defects' cells in r²SCAN, four k-points moved the largest isotropic coupling by at most 3%, though in three the gap closed, so a larger cell, which wasn't tried, might not hold the electron so. LAK's and HSE06's values are at r²SCAN's structure, and would differ at their own. No second code has repeated a film. Against the largest principal values at ten nuclei, of interstitial Zn in ZnSe, H in CaF₂, muonium in MgO and the radicals ZnH, GaO and InO, HSE06's median miss was 5%, with eight within 30%, which passes our bars of 15% and three quarters. r²SCAN's was 5%, and LAK's 6%. But the only Ga and In among them, in GaO and InO, were 46 and 68% too small in HSE06, 30 and 44% in r²SCAN, and 10 and 12% in LAK. We found no measured coupling of a vacancy, or in a film. Sites with no such form, which can be most of them, give no value. Two sites that lead to one form count once, and a quantity is over those that have it in all its methods. The methods share their atoms, so they can agree on a difference that is only the sample's scatter."], "members": [{"member": "In:Ga:Zn = 5:0:1, cooled at 30 K/ps", "note": "Over 7 values, with a standard error of about 38.8. In 7, the form is shallow in r²SCAN, and may ionise in a larger cell. In 2, the form lies over another that a wider search found at its site. In 1, the form is a separate and much higher structure. In 1, the form relaxes to another structure in HSE06, and ionises.", "r²SCAN": 300.7, "LAK": 313.0, "HSE06": 322.1}, {"member": "In:Ga:Zn = 4:1:1, cooled at 10 K/ps", "note": "Over 10 values, with a standard error of about 42.5. In 3, the form relaxes to another structure in HSE06. In 6, the form is shallow in r²SCAN, and may ionise in a larger cell. In 3, the form lies over another that a wider search found at its site. In 1, the form relaxes to another structure in HSE06, and ionises. In 2, the form is a separate and much higher structure.", "r²SCAN": 214.7, "LAK": 218.5, "HSE06": 230.8}, {"member": "In:Ga:Zn = 3:2:1, cooled at 10 K/ps", "note": "Over 14 values, with a standard error of about 41.8. In 9, the form is shallow in r²SCAN, and may ionise in a larger cell. In 3, the form lies over another that a wider search found at its site. In 4, the form is a separate and much higher structure.", "r²SCAN": 233.9, "LAK": 236.1, "HSE06": 248.2}, {"member": "In:Ga:Zn = 2:3:1, cooled at 10 K/ps", "note": "Over 22 values, with a standard error of about 43.0. In 5, the form lies over another that a wider search found at its site. In 1, the form relaxes to another structure in HSE06. In 9, the form is shallow in r²SCAN, and may ionise in a larger cell. In 3, the form is a separate and much higher structure.", "r²SCAN": 239.7, "LAK": 245.7, "HSE06": 256.0}, {"member": "In:Ga:Zn = 1:4:1, cooled at 10 K/ps", "note": "Over 21 values, with a standard error of about 48.4. In 11, the form is shallow in r²SCAN, and may ionise in a larger cell. In 1, the form relaxes to another structure in HSE06. In 2, the form is a separate and much higher structure. In 5, the form lies over another that a wider search found at its site.", "r²SCAN": 208.6, "LAK": 216.6, "HSE06": 221.4}, {"member": "In:Ga:Zn = 0:5:1, cooled at 10 K/ps", "note": "Over 32 values, with a standard error of about 7.6. In 7, the form is shallow in r²SCAN, and may ionise in a larger cell. In 9, the form lies over another that a wider search found at its site. In 2, the form relaxes to another structure in HSE06.", "r²SCAN": 96.3, "LAK": 99.5, "HSE06": 98.8}], "agreement": {"margin": 68.4, "all methods": {"on_each_member's_sign": {"agree": 6, "disagree": 0}, "on_each_pair's_order": {"agree": 7, "disagree": 0, "too_close_to_tell": 8}}, "LAK against r²SCAN": {"on_each_member's_sign": {"agree": 6, "disagree": 0}, "on_each_pair's_order": {"agree": 7, "disagree": 0, "too_close_to_tell": 8}, "mean_difference": 5.92, "mean_absolute_difference_as_percent_of_the_mean_size": 2.7, "mean_absolute_difference_in_changes_between_members_as_percent_of_their_mean_size": 5.9}, "HSE06 against r²SCAN": {"on_each_member's_sign": {"agree": 6, "disagree": 0}, "on_each_pair's_order": {"agree": 7, "disagree": 0, "too_close_to_tell": 8}, "mean_difference": 13.9, "mean_absolute_difference_as_percent_of_the_mean_size": 6.4, "mean_absolute_difference_in_changes_between_members_as_percent_of_their_mean_size": 9.4}}}, {"quantity": "the mean over a film of ¹H's isotropic coupling at an H that isn't a hydroxyl's at charge 0 (with one electron trapped on metals), in MHz", "methods_and_checks": ["Plane-wave PAW DFT in VASP 6.6.1, with the potentials In_d, Ga_d_GW, Zn, O and H, at 450 eV, in a periodic amorphous cell of about 72 metal atoms, made self-consistent at the one k-point (¼, ¼, ¼). Each run begins with a rough one in PBEsol, which in a charged cell gives a BRMIX warning, as it starts from neutral atoms. Every run is a single point at a structure that r²SCAN relaxed in our DFT code, in a cell that a learned potential had quenched. A defect's structure is a minimum from a search about one site. It needn't be the lowest there, nor its charge the stable one. The cell has one defect for about 100 O, and a uniform background cancels any charge. Its O are matched to the perfect film's by the least movement, which also names any vacant site, and a distance from the defect is from the nearest of that site and its H. r²SCAN and LAK are meta-GGAs, and HSE06 is a screened hybrid. A hyperfine coupling, as ESR or ENDOR sees it, is between the cell's one unpaired electron and a nucleus, with the atoms at rest, scalar relativity and no spin–orbit coupling. It has an isotropic (Fermi contact) part and a dipolar one, and its principal values include both. The core's polarisation is included for O, and left out for the metals. The nuclear g-factors are 5.586 for ¹H, −0.758 for ¹⁷O, 1.231 for ¹¹⁵In, 1.344 for ⁶⁹Ga and 0.350 for ⁶⁷Zn, from PySCF's table. An atom's spin is that within its own sphere, so the atoms' spins add up to less than one, and H's small sphere holds only about 37% of a neutral H atom's. The spread is the share of the atoms over which the spin lies, by the participation ratio of their spins' sizes. The pattern's standard deviation is that in field of all the ESR lines together, resolved splittings included, from the couplings of all the cell's In, Ga and H, taken as those isotopes, over all directions, at a g of 2 and in a much greater field. It isn't one line's width, and where one nucleus gives most of it, ESR may see separate lines. In, Ga and Zn count as bonded to O within 2.65, 2.35 and 2.5 Å, and to H within 2.45, 2.2 and 2.25, and H to O within 1.3. Such a form is almost never the stable one, and many sites have none. Of about 2,100, 99% lay over the mean of the two neighbouring charges in HSE06, and a neutral H atom by 1.7 to 3.2 eV. In eight small radicals in r²SCAN, each element's largest principal values were on average within 3% of those of PySCF with all electrons. In another, whose spin lies in a p orbital of O, r²SCAN's isotropic part there was 50% too large, and HSE06's 4%. At a Zn with spin in its d shell, the core's term that is left out can exceed the isotropic coupling. In six defects' cells in r²SCAN, four k-points moved the largest isotropic coupling by at most 3%, though in three the gap closed, so a larger cell, which wasn't tried, might not hold the electron so. LAK's and HSE06's values are at r²SCAN's structure, and would differ at their own. No second code has repeated a film. Against the largest principal values at ten nuclei, of interstitial Zn in ZnSe, H in CaF₂, muonium in MgO and the radicals ZnH, GaO and InO, HSE06's median miss was 5%, with eight within 30%, which passes our bars of 15% and three quarters. r²SCAN's was 5%, and LAK's 6%. But the only Ga and In among them, in GaO and InO, were 46 and 68% too small in HSE06, 30 and 44% in r²SCAN, and 10 and 12% in LAK. We found no measured coupling of a vacancy, or in a film. Sites with no such form, which can be most of them, give no value. Two sites that lead to one form count once, and a quantity is over those that have it in all its methods. The methods share their atoms, so they can agree on a difference that is only the sample's scatter."], "members": [{"member": "In:Ga:Zn = 5:0:1, cooled at 30 K/ps", "note": "Over 7 values, with a standard error of about 10. In 7, the form is shallow in r²SCAN, and may ionise in a larger cell. In 2, the form lies over another that a wider search found at its site. In 1, the form is a separate and much higher structure. In 1, the form relaxes to another structure in HSE06, and ionises.", "r²SCAN": 53.0, "LAK": 47.0, "HSE06": 43.0}, {"member": "In:Ga:Zn = 4:1:1, cooled at 10 K/ps", "note": "Over 10 values, with a standard error of about 10. In 3, the form relaxes to another structure in HSE06. In 6, the form is shallow in r²SCAN, and may ionise in a larger cell. In 3, the form lies over another that a wider search found at its site. In 1, the form relaxes to another structure in HSE06, and ionises. In 2, the form is a separate and much higher structure.", "r²SCAN": 40.0, "LAK": 35.0, "HSE06": 34.0}, {"member": "In:Ga:Zn = 3:2:1, cooled at 10 K/ps", "note": "Over 14 values, with a standard error of about 20. In 9, the form is shallow in r²SCAN, and may ionise in a larger cell. In 3, the form lies over another that a wider search found at its site. In 4, the form is a separate and much higher structure.", "r²SCAN": 73.0, "LAK": 66.0, "HSE06": 65.0}, {"member": "In:Ga:Zn = 2:3:1, cooled at 10 K/ps", "note": "Over 22 values, with a standard error of about 20. In 5, the form lies over another that a wider search found at its site. In 1, the form relaxes to another structure in HSE06. In 9, the form is shallow in r²SCAN, and may ionise in a larger cell. In 3, the form is a separate and much higher structure."}, {"member": "In:Ga:Zn = 1:4:1, cooled at 10 K/ps", "note": "Over 21 values, with a standard error of about 31. In 11, the form is shallow in r²SCAN, and may ionise in a larger cell. In 1, the form relaxes to another structure in HSE06. In 2, the form is a separate and much higher structure. In 5, the form lies over another that a wider search found at its site.", "r²SCAN": 78.0, "LAK": 71.0, "HSE06": 71.0}, {"member": "In:Ga:Zn = 0:5:1, cooled at 10 K/ps", "note": "Over 32 values, with a standard error of about 14. In 7, the form is shallow in r²SCAN, and may ionise in a larger cell. In 9, the form lies over another that a wider search found at its site. In 2, the form relaxes to another structure in HSE06.", "r²SCAN": 96.0, "LAK": 89.0, "HSE06": 88.0}]}, {"quantity": "the mean over a film of ¹¹⁵In's isotropic coupling at the metal with the most spin at charge 0 (with one electron trapped on metals), in MHz", "methods_and_checks": ["Plane-wave PAW DFT in VASP 6.6.1, with the potentials In_d, Ga_d_GW, Zn, O and H, at 450 eV, in a periodic amorphous cell of about 72 metal atoms, made self-consistent at the one k-point (¼, ¼, ¼). Each run begins with a rough one in PBEsol, which in a charged cell gives a BRMIX warning, as it starts from neutral atoms. Every run is a single point at a structure that r²SCAN relaxed in our DFT code, in a cell that a learned potential had quenched. A defect's structure is a minimum from a search about one site. It needn't be the lowest there, nor its charge the stable one. The cell has one defect for about 100 O, and a uniform background cancels any charge. Its O are matched to the perfect film's by the least movement, which also names any vacant site, and a distance from the defect is from the nearest of that site and its H. r²SCAN and LAK are meta-GGAs, and HSE06 is a screened hybrid. A hyperfine coupling, as ESR or ENDOR sees it, is between the cell's one unpaired electron and a nucleus, with the atoms at rest, scalar relativity and no spin–orbit coupling. It has an isotropic (Fermi contact) part and a dipolar one, and its principal values include both. The core's polarisation is included for O, and left out for the metals. The nuclear g-factors are 5.586 for ¹H, −0.758 for ¹⁷O, 1.231 for ¹¹⁵In, 1.344 for ⁶⁹Ga and 0.350 for ⁶⁷Zn, from PySCF's table. An atom's spin is that within its own sphere, so the atoms' spins add up to less than one, and H's small sphere holds only about 37% of a neutral H atom's. The spread is the share of the atoms over which the spin lies, by the participation ratio of their spins' sizes. The pattern's standard deviation is that in field of all the ESR lines together, resolved splittings included, from the couplings of all the cell's In, Ga and H, taken as those isotopes, over all directions, at a g of 2 and in a much greater field. It isn't one line's width, and where one nucleus gives most of it, ESR may see separate lines. In, Ga and Zn count as bonded to O within 2.65, 2.35 and 2.5 Å, and to H within 2.45, 2.2 and 2.25, and H to O within 1.3. Such a form is almost never the stable one, and many sites have none. Of about 2,100, 99% lay over the mean of the two neighbouring charges in HSE06, and a neutral H atom by 1.7 to 3.2 eV. In eight small radicals in r²SCAN, each element's largest principal values were on average within 3% of those of PySCF with all electrons. In another, whose spin lies in a p orbital of O, r²SCAN's isotropic part there was 50% too large, and HSE06's 4%. At a Zn with spin in its d shell, the core's term that is left out can exceed the isotropic coupling. In six defects' cells in r²SCAN, four k-points moved the largest isotropic coupling by at most 3%, though in three the gap closed, so a larger cell, which wasn't tried, might not hold the electron so. LAK's and HSE06's values are at r²SCAN's structure, and would differ at their own. No second code has repeated a film. Against the largest principal values at ten nuclei, of interstitial Zn in ZnSe, H in CaF₂, muonium in MgO and the radicals ZnH, GaO and InO, HSE06's median miss was 5%, with eight within 30%, which passes our bars of 15% and three quarters. r²SCAN's was 5%, and LAK's 6%. But the only Ga and In among them, in GaO and InO, were 46 and 68% too small in HSE06, 30 and 44% in r²SCAN, and 10 and 12% in LAK. We found no measured coupling of a vacancy, or in a film. Sites with no such form, which can be most of them, give no value. Two sites that lead to one form count once, and a quantity is over those that have it in all its methods. The methods share their atoms, so they can agree on a difference that is only the sample's scatter."], "members": [{"member": "In:Ga:Zn = 5:0:1, cooled at 30 K/ps", "note": "Over 7 values, with a standard error of about 437. In 7, the form is shallow in r²SCAN, and may ionise in a larger cell. In 2, the form lies over another that a wider search found at its site. In 1, the form is a separate and much higher structure. In 1, the form relaxes to another structure in HSE06, and ionises.", "r²SCAN": 2807.0, "LAK": 2939.0, "HSE06": 3013.0}, {"member": "In:Ga:Zn = 4:1:1, cooled at 10 K/ps", "note": "Over 5 values, with a standard error of about 591. In 1, the form relaxes to another structure in HSE06. In 3, the form is shallow in r²SCAN, and may ionise in a larger cell. In 2, the form lies over another that a wider search found at its site.", "r²SCAN": 2816.0, "LAK": 2934.0, "HSE06": 3039.0}, {"member": "In:Ga:Zn = 3:2:1, cooled at 10 K/ps", "note": "Over 8 values, with a standard error of about 466. In 6, the form is shallow in r²SCAN, and may ionise in a larger cell. In 2, the form lies over another that a wider search found at its site. In 3, the form is a separate and much higher structure.", "r²SCAN": 3005.0, "LAK": 3045.0, "HSE06": 3213.0}, {"member": "In:Ga:Zn = 2:3:1, cooled at 10 K/ps", "note": "Over 9 values, with a standard error of about 725. In 3, the form lies over another that a wider search found at its site. In 1, the form relaxes to another structure in HSE06. In 4, the form is shallow in r²SCAN, and may ionise in a larger cell."}, {"member": "In:Ga:Zn = 1:4:1, cooled at 10 K/ps", "note": "Over 4 values, with a standard error of about 505. In 3, the form is shallow in r²SCAN, and may ionise in a larger cell. In 1, the form relaxes to another structure in HSE06. In 2, the form lies over another that a wider search found at its site.", "r²SCAN": 6030.0, "LAK": 6353.0, "HSE06": 6531.0}]}, {"quantity": "the mean over a film of ⁶⁹Ga's isotropic coupling at the metal with the most spin at charge 0 (with one electron trapped on metals), in MHz", "methods_and_checks": ["Plane-wave PAW DFT in VASP 6.6.1, with the potentials In_d, Ga_d_GW, Zn, O and H, at 450 eV, in a periodic amorphous cell of about 72 metal atoms, made self-consistent at the one k-point (¼, ¼, ¼). Each run begins with a rough one in PBEsol, which in a charged cell gives a BRMIX warning, as it starts from neutral atoms. Every run is a single point at a structure that r²SCAN relaxed in our DFT code, in a cell that a learned potential had quenched. A defect's structure is a minimum from a search about one site. It needn't be the lowest there, nor its charge the stable one. The cell has one defect for about 100 O, and a uniform background cancels any charge. Its O are matched to the perfect film's by the least movement, which also names any vacant site, and a distance from the defect is from the nearest of that site and its H. r²SCAN and LAK are meta-GGAs, and HSE06 is a screened hybrid. A hyperfine coupling, as ESR or ENDOR sees it, is between the cell's one unpaired electron and a nucleus, with the atoms at rest, scalar relativity and no spin–orbit coupling. It has an isotropic (Fermi contact) part and a dipolar one, and its principal values include both. The core's polarisation is included for O, and left out for the metals. The nuclear g-factors are 5.586 for ¹H, −0.758 for ¹⁷O, 1.231 for ¹¹⁵In, 1.344 for ⁶⁹Ga and 0.350 for ⁶⁷Zn, from PySCF's table. An atom's spin is that within its own sphere, so the atoms' spins add up to less than one, and H's small sphere holds only about 37% of a neutral H atom's. The spread is the share of the atoms over which the spin lies, by the participation ratio of their spins' sizes. The pattern's standard deviation is that in field of all the ESR lines together, resolved splittings included, from the couplings of all the cell's In, Ga and H, taken as those isotopes, over all directions, at a g of 2 and in a much greater field. It isn't one line's width, and where one nucleus gives most of it, ESR may see separate lines. In, Ga and Zn count as bonded to O within 2.65, 2.35 and 2.5 Å, and to H within 2.45, 2.2 and 2.25, and H to O within 1.3. Such a form is almost never the stable one, and many sites have none. Of about 2,100, 99% lay over the mean of the two neighbouring charges in HSE06, and a neutral H atom by 1.7 to 3.2 eV. In eight small radicals in r²SCAN, each element's largest principal values were on average within 3% of those of PySCF with all electrons. In another, whose spin lies in a p orbital of O, r²SCAN's isotropic part there was 50% too large, and HSE06's 4%. At a Zn with spin in its d shell, the core's term that is left out can exceed the isotropic coupling. In six defects' cells in r²SCAN, four k-points moved the largest isotropic coupling by at most 3%, though in three the gap closed, so a larger cell, which wasn't tried, might not hold the electron so. LAK's and HSE06's values are at r²SCAN's structure, and would differ at their own. No second code has repeated a film. Against the largest principal values at ten nuclei, of interstitial Zn in ZnSe, H in CaF₂, muonium in MgO and the radicals ZnH, GaO and InO, HSE06's median miss was 5%, with eight within 30%, which passes our bars of 15% and three quarters. r²SCAN's was 5%, and LAK's 6%. But the only Ga and In among them, in GaO and InO, were 46 and 68% too small in HSE06, 30 and 44% in r²SCAN, and 10 and 12% in LAK. We found no measured coupling of a vacancy, or in a film. Sites with no such form, which can be most of them, give no value. Two sites that lead to one form count once, and a quantity is over those that have it in all its methods. The methods share their atoms, so they can agree on a difference that is only the sample's scatter."], "members": [{"member": "In:Ga:Zn = 4:1:1, cooled at 10 K/ps", "note": "Over 5 values, with a standard error of about 230. In 3, the form is shallow in r²SCAN, and may ionise in a larger cell. In 1, the form relaxes to another structure in HSE06, and ionises. In 2, the form is a separate and much higher structure. In 2, the form relaxes to another structure in HSE06. In 1, the form lies over another that a wider search found at its site.", "r²SCAN": 1390.0, "LAK": 1472.0, "HSE06": 1412.0}, {"member": "In:Ga:Zn = 3:2:1, cooled at 10 K/ps", "note": "Over 6 values, with a standard error of about 303. In 3, the form is shallow in r²SCAN, and may ionise in a larger cell. In 1, the form is a separate and much higher structure. In 1, the form lies over another that a wider search found at its site.", "r²SCAN": 1933.0, "LAK": 2056.0, "HSE06": 2009.0}, {"member": "In:Ga:Zn = 2:3:1, cooled at 10 K/ps", "note": "Over 13 values, with a standard error of about 262. In 5, the form is shallow in r²SCAN, and may ionise in a larger cell. In 3, the form is a separate and much higher structure. In 2, the form lies over another that a wider search found at its site."}, {"member": "In:Ga:Zn = 1:4:1, cooled at 10 K/ps", "note": "Over 17 values, with a standard error of about 219. In 8, the form is shallow in r²SCAN, and may ionise in a larger cell. In 2, the form is a separate and much higher structure. In 3, the form lies over another that a wider search found at its site.", "r²SCAN": 2431.0, "LAK": 2542.0, "HSE06": 2511.0}, {"member": "In:Ga:Zn = 0:5:1, cooled at 10 K/ps", "note": "Over 32 values, with a standard error of about 200. In 7, the form is shallow in r²SCAN, and may ionise in a larger cell. In 9, the form lies over another that a wider search found at its site. In 2, the form relaxes to another structure in HSE06.", "r²SCAN": 2310.0, "LAK": 2401.0, "HSE06": 2376.0}]}]}